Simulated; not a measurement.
{"formula": "NbSn", "space_group": "Cmcm", "property": "plasma frequency and Fermi velocity", "method": {"name": "r²SCAN", "program": "The DFT code and BoltzTraP2 26.3.1", "known_error": "In our tests on 28 metals, its plasma frequencies missed the measured ones by 13% in the median and were mostly too high, most of all in the magnets Fe and FeSn, at 1.7 and 2.6 times the measured."}, "notes": ["BoltzTraP2 interpolated the bands from 420 irreducible k-points. The sums over the Fermi surface are at 300 K, without spin–orbit coupling. The plasma frequency is Drude's, unscreened. All electrons are taken to have one mean free path λ, which isn't calculated. Correlations that make electrons heavier are left out."], "caution": "The crystal's structure or ground state is in some doubt; see the notes after the results.", "structure": {"cell": {"a": 3.635, "b": 10.208, "c": 13.321}, "sites": [["Nb", "4c", 0, 0.0847, 0.25], ["Nb", "8f", 0, 0.4356, 0.1167], ["Sn", "4c", 0, 0.8001, 0.25], ["Sn", "8f", 0, 0.1447, 0.0437]], "relaxed_in": "r²SCAN", "starting_structure": "a calculated one from the Alexandria database"}, "values": {"plasma_frequency_eV": 2.75, "rms_fermi_velocity_1e5_m_per_s": 3.57, "resistivity_times_mean_free_path_1e-16_ohm_m2": 24.5, "lowest_plasma_frequency_eV": 1.57, "highest_plasma_frequency_eV": 3.58, "resistivity_times_mean_free_path_along_best_axis_1e-16_ohm_m2": 14.0, "resistivity_times_mean_free_path_along_worst_axis_1e-16_ohm_m2": 69.7}, "ground_state": {"method": "r²SCAN", "program": "dft", "energy_above_hull_meV_per_atom": 70, "magnetic_order": "none"}, "notes_on_the_results": {"notes": ["The plasma frequency is 3.58 eV along a, 2.72 along c and 1.57 along b, with a root mean square of 2.75. On their own k-mesh, these sums have 0.47 states per eV and atom at the Fermi level.", "The resistivity times λ is 14.0 × 10⁻¹⁶ Ω m² along a, 27.6 along c and 69.7 along b, with a harmonic mean of 24.5.", "The remaining notes are on the crystal's structure and ground state.", "Another structure of this formula, one from Alexandria in space group P2_13, lies 13 meV per atom below the crystal."]}, "run_times": {"this_property": ["r²SCAN single point with band energies, 5 runs (12 atoms, 192 k-points): from 13 s (bands at 72 k-points) to 28 s (bands at 320 k-points) on 16 vCPUs, summing to 91 s.", "BoltzTraP2, band interpolation and Boltzmann transport, 3 runs (12 atoms, 8 bands): from 3 s (72 irreducible k-points) to 3 s (420 irreducible k-points) on 4 vCPUs (Intel Xeon), summing to 9 s.", "Together these used 25 vCPU-minutes."]}}